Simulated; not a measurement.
{"formula": "CaZr(SO4)3", "space_group": "R3c", "property": "dielectric response", "method": {"name": "r²SCAN perturbation theory, at 0 K", "program": "dft", "known_error": "In our tests against measurements, in r²SCAN, electronic permittivities under 5, in transition metals' compounds, were typically 10% off (4 crystals), and static ones under 20 were 4% off (85, mostly measured at room temperature)."}, "notes": ["The indices and the reflectance, at normal incidence, hold well below the gap and above the vibrations, and the polarisability is by Clausius and Mossotti's relation. A single permittivity is a mean over directions, and the single index and the reflectance follow from the mean electronic permittivity. The principal indices are listed lowest first, and the birefringence is their spread.", "Tensors have x along a and y in the plane of a and b, and a Born tensor is that of the atom at its site's listed position, with a row for each direction of the field. An element's sites are numbered in the structure's order.", "The listed frequencies are harmonic, at Γ and transverse, with each degenerate set given once. Stability away from Γ wasn't calculated.", "The static permittivity is for a cell that keeps its shape, so it leaves out any part from a piezoelectric strain.", "The remaining notes are on the crystal's structure and ground state.", "The gap in r²SCAN is typically 20 to 30% too narrow, by our tests."], "structure": {"cell": {"a": 8.993, "c": 23.618}, "sites": [["Ca", "6a", 0, 0, -0.0044], ["Zr", "6a", 0, 0, 0.2075], ["S", "18b", 0.0682, 0.3731, 0.2728], ["O", "18b", 0.0283, 0.2073, 0.5582], ["O", "18b", 0.0747, 0.2132, 0.2585], ["O", "18b", 0.0958, 0.4373, 0.6237], ["O", "18b", 0.1906, 0.4527, 0.3218]], "relaxed_in": "r²SCAN", "starting_structure": "a calculated one from the Materials Project"}, "values": {"static_permittivity": 7.24, "electronic_permittivity": 2.48, "ionic_permittivity": 4.76, "refractive_index": 1.57, "principal_refractive_indices": [1.57, 1.575, 1.575], "birefringence": 0.006, "reflectance_below_the_gap": 0.05, "electronic_polarisability_Å3_per_formula_unit": 21.7, "static_permittivity_tensor": [[7.15, 0, 0], [0, 7.15, 0], [0, 0, 7.42]], "electronic_permittivity_tensor": [[2.48, 0, 0], [0, 2.48, 0], [0, 0, 2.46]], "born_charges_e": [{"site": "Ca", "mean": 2.68, "tensor": [[2.76, 0.05, 0], [-0.05, 2.76, 0], [0, 0, 2.53]]}, {"site": "Zr", "mean": 5.77, "tensor": [[5.7, -0.52, 0], [0.52, 5.7, 0], [0, 0, 5.92]]}, {"site": "S", "mean": 4.18, "tensor": [[3.59, 0.1, -0.11], [-0.05, 4.85, 1.05], [-0.41, 1.1, 4.11]]}, {"site": "O1", "mean": -1.42, "tensor": [[-1.35, 0.41, 0.45], [0.35, -1.18, -0.39], [0.31, -0.42, -1.71]]}, {"site": "O2", "mean": -2.1, "tensor": [[-1.2, 0.85, 0.42], [0.93, -3.47, -1.35], [0.57, -1.54, -1.65]]}, {"site": "O3", "mean": -1.5, "tensor": [[-1.14, -0.42, -0.31], [-0.39, -2.24, -0.44], [-0.39, -0.56, -1.11]]}, {"site": "O4", "mean": -1.98, "tensor": [[-1.2, -0.56, -0.64], [-0.68, -2.31, -1.57], [-0.69, -1.39, -2.44]]}], "infrared_active_frequencies_cm-1": [40, 69, 86, 93, 94, 99, 112, 120, 122, 130, 137, 147, 164, 178, 180, 234, 260, 265, 271, 279, 289, 297, 413, 432, 437, 440, 446, 450, 581, 587, 592, 606, 621, 621, 648, 650, 659, 937, 943, 945, 1000, 1022, 1068, 1169, 1180, 1246, 1262, 1275, 1284], "permittivity_that_each_adds": [0.0, 0.01, 0.0, 0.02, 0.0, 0.0, 0.04, 0.07, 0.04, 0.09, 0.06, 0.02, 0.41, 0.01, 0.25, 0.03, 0.33, 0.19, 0.75, 0.27, 0.65, 0.7, 0.0, 0.0, 0.0, 0.0, 0.01, 0.0, 0.0, 0.01, 0.02, 0.0, 0.0, 0.0, 0.01, 0.0, 0.01, 0.12, 0.2, 0.23, 0.01, 0.02, 0.0, 0.02, 0.04, 0.0, 0.01, 0.04, 0.04], "other_optical_frequencies_cm-1": [50, 93, 126, 153, 192, 224, 270, 343, 434, 450, 594, 622, 660, 1009, 1174, 1178, 1355], "highest_polar_longitudinal_frequency_cm-1": 1325}, "ground_state": {"method": "r²SCAN", "program": "dft", "energy_above_hull_meV_per_atom": 2, "magnetic_order": "none"}, "notes_on_the_results": {"notes": ["Of the 4.76 that the ions add to the mean permittivity, 0.75 comes from the vibration at 271 cm⁻¹ (kinetic energy 53% Ca and 39% O), 0.70 from that at 297 cm⁻¹ (68% O and 22% Zr) and 0.65 from that at 289 cm⁻¹ (69% O and 28% Zr). The lowest vibration that adds 0.1 or more is at 164 cm⁻¹ (69% O and 26% Zr), and adds 0.41. The polar vibrations' mean frequency, weighted by what each adds and taken over inverse squares, is 244 cm⁻¹. That leaves out those under 120 cm⁻¹, which together add only 0.07.", "The lowest optical vibration's kinetic energy is 94% O, and the highest one's 57% O and 43% S."]}, "run_times": {"this_property": ["r²SCAN DFPT Γ-point phonons, permittivity and Born charges with their ground state (34 atoms, 16 k-points, further k-points of its own for the field's response): 83 s on 16 vCPUs (AMD EPYC)."]}}